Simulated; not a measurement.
{"formula": "C6H14ClGdN10O7", "space_group": "P-1", "property": "effective masses", "method": {"name": "r²SCAN+rVV10 without spin–orbit coupling or phonons, as the bare bands' conductivity masses, averaged over each edge's carriers at 300 K", "program": "The DFT code and BoltzTraP2 26.3.1"}, "notes": ["A carrier's mass is the harmonic mean over directions.", "The distance to the next band is the least at one k-point, among the states within 0.1 eV of the edge.", "A density-of-states mass is that of one band with both spins which would hold as many carriers.", "Spin–orbit coupling on its heavy atoms can change the masses markedly.", "The moments are held in their order, which a real crystal may have lost at 300 K. Another order, even of nearly the same energy, can halve or double a heavy mass.", "Values are capped at 50 mₑ. A heavier mass is only rough, and the interpolation's noise can make it far too light.", "Coordinates of k are in the reciprocal axes of the conventional cell.", "The remaining notes are on the crystal's structure and ground state.", "The gap in r²SCAN+rVV10 is typically 20 to 30% too narrow, by our tests.", "r²SCAN+rVV10 can choose the wrong magnetic order, or give one to a crystal that really has none."], "caution": "Some of these results are doubtful; see the notes after them.", "structure": {"cell": {"a": 9.019, "b": 10.056, "c": 9.894, "alpha": 61.14, "beta": 76.87, "gamma": 86.73}, "sites": [["Gd", "2i", 0.151, 0.1152, 0.0328], ["C", "2i", 0.0899, 0.2285, 0.7217], ["C", "2i", 0.1067, 0.2723, 0.5486], ["C", "2i", 0.2248, 0.8321, 0.9331], ["C", "2i", 0.2456, 0.5156, 0.9034], ["C", "2i", 0.358, 0.7413, 0.9049], ["C", "2i", 0.3653, 0.4097, 0.4237], ["O", "2i", 0.0094, 0.1093, 0.826], ["O", "2i", 0.0601, 0.099, 0.2906], ["O", "2i", 0.093, 0.7844, 0.9492], ["O", "2i", 0.1618, 0.3059, 0.7566], ["O", "2i", 0.2621, 0.9501, 0.9337], ["O", "2i", 0.3166, 0.9449, 0.2073], ["O", "2i", 0.4156, 0.1924, 0.8993], ["N", "2i", 0.1649, 0.5457, 0.3851], ["N", "2i", 0.2134, 0.585, 0.7588], ["N", "2i", 0.2118, 0.4027, 0.447], ["N", "2i", 0.2262, 0.3677, 0.0079], ["N", "2i", 0.2848, 0.349, 0.1303], ["N", "2i", 0.2862, 0.6337, 0.3266], ["N", "2i", 0.3143, 0.5838, 0.9633], ["N", "2i", 0.336, 0.4761, 0.1063], ["N", "2i", 0.4134, 0.5559, 0.348], ["N", "2i", 0.4504, 0.2889, 0.4726], ["H", "2i", -0.0035, 0.2978, 0.5174], ["H", "2i", 0.0475, 0.9215, 0.6543], ["H", "2i", 0.1222, 0.0632, 0.3693], ["H", "2i", 0.1492, 0.1762, 0.5316], ["H", "2i", 0.1584, 0.5162, 0.7351], ["H", "2i", 0.1843, 0.6944, 0.7164], ["H", "2i", 0.2947, 0.835, 0.247], ["H", "2i", 0.3206, 0.9523, 0.3015], ["H", "2i", 0.4076, 0.7952, 0.7774], ["H", "2i", 0.4086, 0.1876, 0.4934], ["H", "2i", 0.445, 0.7448, 0.9636], ["H", "2i", 0.4501, 0.291, 0.8037], ["H", "2i", 0.4709, 0.1162, 0.8781], ["H", "2i", 0.4357, 0.6888, 0.5715], ["Cl", "2i", 0.2791, 0.9603, 0.522]], "relaxed_in": "r²SCAN+rVV10", "starting_structure": "a measured one from the Crystallography Open Database"}, "values": {"electron_mass_mₑ": "over 50", "electron_masses_by_direction_mₑ": {"at 6° from [01−1]": "over 50", "at 4° from a": "over 50", "at 8° from [011]": "over 50"}, "electron_density_of_states_mass_mₑ": 13, "effective_density_of_conduction_states_at_300_K_per_cm3": 1.2e+21, "conduction_bottom_at": "zone-boundary point k = (0.5, 0, 0.5)", "distance_to_the_next_conduction_band_of_its_spin_eV": 0.01, "distance_to_the_conduction_bottom_of_the_other_spin_eV": 0.17, "hole_mass_mₑ": 21, "hole_masses_by_direction_mₑ": {"at 14° from c": 11, "along a": 23, "at 3° from the normal to the ac plane": "over 50"}, "hole_density_of_states_mass_mₑ": 10, "effective_density_of_valence_states_at_300_K_per_cm3": 7.9e+20, "valence_top_at": "Γ", "distance_to_the_next_valence_band_of_its_spin_eV": 0.01, "distance_to_the_valence_top_of_the_other_spin_eV": 0.01}, "ground_state": {"method": "r²SCAN+rVV10", "program": "dft", "energy_above_hull_meV_per_atom": 186, "magnetic_order": "ferromagnetic", "kind_of_order_is_decided_in_this_method": false}, "notes_on_the_results": {"notes": ["Electrons, whose edge lies at the zone-boundary point k = (0.5, 0, 0.5): 78 mₑ at 6° from [01−1], 260 at 4° from a and 1600 at 8° from [011], with a harmonic mean of 170. Their density-of-states mass, that of one band with both spins which would hold as many carriers as all their valleys do, is 12.9 mₑ. At the edge's own wavevector, the next band of its spin lies 0.05 eV higher. Among the states within 0.1 eV of the edge, that vertical distance falls to about 0.01 eV. The other spin's edge lies about 0.17 eV higher.", "Holes, whose edge lies at Γ: 10.8 mₑ at 14° from c, 23.4 along a and 100 at 3° from the normal to the ac plane, with a harmonic mean of 20.7. Their density-of-states mass, that of one band with both spins which would hold as many carriers as all their valleys do, is 9.99 mₑ. At the edge's own wavevector, the next band of its spin lies 0.16 eV lower. Among the states within 0.1 eV of the edge, that vertical distance falls to about 0.01 eV. The other spin's edge lies about 0.01 eV lower.", "HSE06 puts the conduction bottom at zone-boundary point k = (0.5, −0.5, 0), so the electrons' masses may differ from these.", "The conduction bottom may be gadolinium's empty 4f level, as it chiefly was in 13 of the 29 crystals with Gd and a gap over 4 eV whose edges we analysed. The electrons' masses then depend strongly on where that level falls, and in one repeat a second code's was nearly three times as heavy.", "The remaining notes are on the crystal's structure and ground state.", "Its volume ends 6% smaller than in the measured structure from which it began. The calculation leaves out thermal and zero-point expansion.", "The magnetic order is undecided, since the lowest states are too close to rank with confidence.", "The gap depends on the order: in r²SCAN+rVV10 and on the same k-points, another state, with opposed spins and no net moment, has a gap that is 0.05 eV wider."], "on_the_method": {"known_error": "We have no test on magnets or on bands as narrow as its electrons' and holes', whose masses depend strongly on the functional, and whose real carriers often hop as small polarons."}}, "run_times": {"this_property": ["r²SCAN+rVV10 single point with band energies, 6 runs (78 atoms, 60 k-points, spin-polarised): from 82 s (bands at 42 k-points) to 2.7 min (bands at 160 k-points) on 16 vCPUs (AMD EPYC), summing to 13 min.", "BoltzTraP2, band interpolation and Boltzmann transport (78 atoms, 28 bands, 90 irreducible k-points): 6 s on 4 vCPUs (AMD EPYC).", "Together these used 3.5 vCPU-hours."]}}